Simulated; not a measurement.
{"series": "A radical breaks one of a surface atom's bonds (the surface: Ge(100)-(2×1), with one Cl on each dimer atom; the site: 1; the bond: to *Ge (a back bond); the atom's end groups: Cl₂; the atom's bonds to the solid: 2; the atom that the radical attacks: the reacting one; the earlier steps: 1 × Cl₂)", "what_changes": "the etchant", "about": "These values are gathered from the members' own records, and the series may have further members that aren't given here. A pair of members is compared in the methods that have both. The methods disagree on it if two put it in opposite orders, each by more than any stated margin, and it's otherwise too close to tell if one is within that margin. Signs are counted likewise. A percentage is null where the mean size is within the margin. Agreement between methods doesn't show that they're right.", "quantities": [{"quantity": "the largest rise on the whole way from the reactants to the products, any desorption included, in eV", "methods_and_checks": [{"for": ["Br", "Cl"], "about": "Plane-wave PAW DFT on slabs in the DFT code, with no zero-point terms. A learned potential proposed the structures, r²SCAN+rVV10 converged them, and any other method is a single point on those. For five abstractions of H from silanes and germane by H or Br atoms in the gas, whose measured activation energies are 0.03 to 0.22 eV, r²SCAN+rVV10 and HSE06-D3(BJ) gave no barrier, and CCSD(T) on r²SCAN+rVV10's paths was 67% too low, so all missed our mark. The highest step of one atom's removal didn't predict the measured activation energies of eight whole etches of Si and SiO₂, and missed our mark. Three of those, all by halogens or their atoms, had a stage for which no path to a stable product was found, and the other five were off by 0.8 eV on average (about 80%). RPBE has no dispersion term, so can put a state that dispersion binds, as it does a large adsorbed molecule, far too high. The methods' agreement is therefore also counted without it. A value “on a cluster” is a hybrid's on the slab, corrected to the named method on a cluster that is cut from it, and so isn't independent of that hybrid's."}, {"for": ["F", "H"], "about": "Plane-wave PAW DFT on slabs in the DFT code, with no zero-point terms. A learned potential proposed the structures, r²SCAN+rVV10 converged them, and any other method is a single point on those. For five abstractions of H from silanes and germane by H or Br atoms in the gas, whose measured activation energies are 0.03 to 0.22 eV, r²SCAN+rVV10 and HSE06-D3(BJ) gave no barrier, and CCSD(T) on r²SCAN+rVV10's paths was 67% too low, so all missed our mark. The highest step of one atom's removal didn't predict the measured activation energies of eight whole etches of Si and SiO₂, and missed our mark. Three of those, all by halogens or their atoms, had a stage for which no path to a stable product was found, and the other five were off by 0.8 eV on average (about 80%). RPBE has no dispersion term, so can put a state that dispersion binds, as it does a large adsorbed molecule, far too high. The methods' agreement is therefore also counted without it."}]}, {"quantity": "the adsorption energy, in eV", "methods_and_checks": ["Plane-wave PAW DFT on slabs in the DFT code, with no zero-point terms. A learned potential proposed the structures, r²SCAN+rVV10 converged them, and any other method is a single point on those. For five abstractions of H from silanes and germane by H or Br atoms in the gas, whose measured activation energies are 0.03 to 0.22 eV, r²SCAN+rVV10 and HSE06-D3(BJ) gave no barrier, and CCSD(T) on r²SCAN+rVV10's paths was 67% too low, so all missed our mark. The highest step of one atom's removal didn't predict the measured activation energies of eight whole etches of Si and SiO₂, and missed our mark. Three of those, all by halogens or their atoms, had a stage for which no path to a stable product was found, and the other five were off by 0.8 eV on average (about 80%). RPBE has no dispersion term, so can put a state that dispersion binds, as it does a large adsorbed molecule, far too high. The methods' agreement is therefore also counted without it. A value “on a cluster” is a hybrid's on the slab, corrected to the named method on a cluster that is cut from it, and so isn't independent of that hybrid's."], "members": [{"member": "Br", "note": "Its own record lists a doubt. One of its states has partly filled levels, and so no true spin state. Its layer is crowded, and the value includes that strain or its relief.", "r²SCAN+rVV10": -0.27, "HSE06-D3(BJ)": -0.24, "rev-vdW-DF2": -0.34, "RPBE": -0.04, "ωB97M-V on a cluster": -0.21}, {"member": "Cl", "note": "Its own record lists a doubt. Its layer is crowded, and the value includes that strain or its relief.", "r²SCAN+rVV10": -0.35, "HSE06-D3(BJ)": -0.27, "rev-vdW-DF2": -0.47, "RPBE": -0.13, "ωB97M-V on a cluster": -0.24}], "agreement": {"margin": 0.03, "all methods but RPBE and ωB97M-V on a cluster": {"on_each_member's_sign": {"agree": 2, "disagree": 0}, "on_each_pair's_order": {"agree": 0, "disagree": 0, "too_close_to_tell": 1}}, "all methods": {"on_each_member's_sign": {"agree": 2, "disagree": 0}, "on_each_pair's_order": {"agree": 0, "disagree": 0, "too_close_to_tell": 1}}, "HSE06-D3(BJ) against r²SCAN+rVV10": {"on_each_member's_sign": {"agree": 2, "disagree": 0}, "on_each_pair's_order": {"agree": 0, "disagree": 0, "too_close_to_tell": 1}, "mean_difference": 0.055, "mean_absolute_difference_as_percent_of_the_mean_size": 17.7, "mean_absolute_difference_in_changes_between_members_as_percent_of_their_mean_size": 62.5}, "rev-vdW-DF2 against r²SCAN+rVV10": {"on_each_member's_sign": {"agree": 2, "disagree": 0}, "on_each_pair's_order": {"agree": 1, "disagree": 0}, "mean_difference": -0.095, "mean_absolute_difference_as_percent_of_the_mean_size": 30.6, "mean_absolute_difference_in_changes_between_members_as_percent_of_their_mean_size": 62.5}, "RPBE against r²SCAN+rVV10": {"on_each_member's_sign": {"agree": 2, "disagree": 0}, "on_each_pair's_order": {"agree": 1, "disagree": 0}, "mean_difference": 0.225, "mean_absolute_difference_as_percent_of_the_mean_size": 72.6, "mean_absolute_difference_in_changes_between_members_as_percent_of_their_mean_size": 12.5}, "ωB97M-V on a cluster against r²SCAN+rVV10": {"on_each_member's_sign": {"agree": 2, "disagree": 0}, "on_each_pair's_order": {"agree": 0, "disagree": 0, "too_close_to_tell": 1}, "mean_difference": 0.085, "mean_absolute_difference_as_percent_of_the_mean_size": 27.4, "mean_absolute_difference_in_changes_between_members_as_percent_of_their_mean_size": 62.5}}}, {"quantity": "the reaction energy, in eV", "methods_and_checks": [{"for": ["Br", "Cl"], "about": "Plane-wave PAW DFT on slabs in the DFT code, with no zero-point terms. A learned potential proposed the structures, r²SCAN+rVV10 converged them, and any other method is a single point on those. For five abstractions of H from silanes and germane by H or Br atoms in the gas, whose measured activation energies are 0.03 to 0.22 eV, r²SCAN+rVV10 and HSE06-D3(BJ) gave no barrier, and CCSD(T) on r²SCAN+rVV10's paths was 67% too low, so all missed our mark. The highest step of one atom's removal didn't predict the measured activation energies of eight whole etches of Si and SiO₂, and missed our mark. Three of those, all by halogens or their atoms, had a stage for which no path to a stable product was found, and the other five were off by 0.8 eV on average (about 80%). RPBE has no dispersion term, so can put a state that dispersion binds, as it does a large adsorbed molecule, far too high. The methods' agreement is therefore also counted without it. A value “on a cluster” is a hybrid's on the slab, corrected to the named method on a cluster that is cut from it, and so isn't independent of that hybrid's."}, {"for": ["F", "H"], "about": "Plane-wave PAW DFT on slabs in the DFT code, with no zero-point terms. A learned potential proposed the structures, r²SCAN+rVV10 converged them, and any other method is a single point on those. For five abstractions of H from silanes and germane by H or Br atoms in the gas, whose measured activation energies are 0.03 to 0.22 eV, r²SCAN+rVV10 and HSE06-D3(BJ) gave no barrier, and CCSD(T) on r²SCAN+rVV10's paths was 67% too low, so all missed our mark. The highest step of one atom's removal didn't predict the measured activation energies of eight whole etches of Si and SiO₂, and missed our mark. Three of those, all by halogens or their atoms, had a stage for which no path to a stable product was found, and the other five were off by 0.8 eV on average (about 80%). RPBE has no dispersion term, so can put a state that dispersion binds, as it does a large adsorbed molecule, far too high. The methods' agreement is therefore also counted without it."}], "members": [{"member": "Br", "note": "Its own record lists a doubt. One of its states has partly filled levels, and so no true spin state. Its layer is crowded, and the value includes that strain or its relief.", "r²SCAN+rVV10": -1.8, "HSE06-D3(BJ)": -1.75, "rev-vdW-DF2": -1.72, "RPBE": -1.11}, {"member": "Cl", "note": "Its own record lists a doubt. Its layer is crowded, and the value includes that strain or its relief.", "r²SCAN+rVV10": -2.29, "HSE06-D3(BJ)": -2.21, "rev-vdW-DF2": -2.22, "RPBE": -1.73, "ωB97M-V on a cluster": -2.26}, {"member": "F", "note": "Its own record lists a doubt. Its layer is crowded, and the value includes that strain or its relief.", "r²SCAN+rVV10": -3.94, "HSE06-D3(BJ)": -3.65, "rev-vdW-DF2": -4.03, "RPBE": -3.7}, {"member": "H", "note": "Its own record lists a doubt. A search for the etchant's first reaction there has a record of its own. Its layer is crowded, and the value includes that strain or its relief. It's to the lowest product found. The path's own is -1.97 eV in r²SCAN+rVV10.", "r²SCAN+rVV10": -2.04, "HSE06-D3(BJ)": -1.94, "rev-vdW-DF2": -2.07, "RPBE": -1.99}], "agreement": {"margin": 0.03, "all methods but RPBE and ωB97M-V on a cluster": {"on_each_member's_sign": {"agree": 4, "disagree": 0}, "on_each_pair's_order": {"agree": 6, "disagree": 0}}, "all methods": {"on_each_member's_sign": {"agree": 4, "disagree": 0}, "on_each_pair's_order": {"agree": 5, "disagree": 1}}, "HSE06-D3(BJ) against r²SCAN+rVV10": {"on_each_member's_sign": {"agree": 4, "disagree": 0}, "on_each_pair's_order": {"agree": 6, "disagree": 0}, "mean_difference": 0.13, "mean_absolute_difference_as_percent_of_the_mean_size": 5.2, "mean_absolute_difference_in_changes_between_members_as_percent_of_their_mean_size": 11.1}, "rev-vdW-DF2 against r²SCAN+rVV10": {"on_each_member's_sign": {"agree": 4, "disagree": 0}, "on_each_pair's_order": {"agree": 6, "disagree": 0}, "mean_difference": 0.0075, "mean_absolute_difference_as_percent_of_the_mean_size": 2.7, "mean_absolute_difference_in_changes_between_members_as_percent_of_their_mean_size": 9.1}, "RPBE against r²SCAN+rVV10": {"on_each_member's_sign": {"agree": 4, "disagree": 0}, "on_each_pair's_order": {"agree": 5, "disagree": 1}, "mean_difference": 0.385, "mean_absolute_difference_as_percent_of_the_mean_size": 15.3, "mean_absolute_difference_in_changes_between_members_as_percent_of_their_mean_size": 33.6}}}]}